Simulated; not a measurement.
{"formula": "NiMo6Te8", "space_group": "P1", "property": "orbital make-up of the electronic states", "method": {"name": "r²SCAN, with Löwdin's projections of the states", "program": "our DFT code", "known_error": "In our tests on 61 crystals, our DFT code and VASP agreed within 0.05 eV on a centre and 1 point on a share nine times in ten, but another choice of orbitals often changes a share by 10 to 60% of itself, and typically moves a centre by 0.1 eV, or by 0.3 for an early metal's d and 0.7 for a metal's p."}, "notes": ["Our DFT code projects the states on free atoms' orbitals, made orthogonal by Löwdin's method, and our own script averages over energy, so counts and shares are approximate.", "A shell's centre is the mean energy of the middle 80% of its filled states, over all its element's atoms, and its marks are the means around their 10% and 90% points. Its count includes its share of the bonds, so a formally empty shell has one too.", "Energies are from the Fermi level, and states are counted down to −12 eV, or −17 for Mo 4d, Te 5s and Te 5p. A shell may have gaps between its marks, so its centre is a mean and needn't be a level. Weight in a distant band can pull a mark far out, and the centre too.", "Densities of states are of both spins, and are converged to about 5%, except beside narrow peaks and in dips. Those at the Fermi level are averaged over about 0.1 eV, so beside a steep edge they take in its tail.", "The rest of the states lies in shells that aren't named, such as most elements' outer s, or in no orbital, as between the atoms. Most metals' empty p shells aren't projected on, so their neighbours' counts and shares take in part of that weight.", "These states are calculated without spin–orbit coupling, which would split Te 5p."], "values": {"filled_shells": {"Ni 3d": {"electrons_per_atom": 8.9, "centre_eV": -1.71, "lower_mark_eV": -3.5, "upper_mark_eV": -0.5}, "Mo 4d": {"electrons_per_atom": 5.3, "centre_eV": -2.36, "lower_mark_eV": -5.4, "upper_mark_eV": -0.6}, "Te 5s": {"electrons_per_atom": 1.8, "centre_eV": -11.48, "lower_mark_eV": -12.3, "upper_mark_eV": -7.4}, "Te 5p": {"electrons_per_atom": 4.2, "centre_eV": -3.11, "lower_mark_eV": -5.2, "upper_mark_eV": -0.9}}, "states_at_the_fermi_level_per_eV_per_atom": 0.23, "mean_states_per_eV_per_atom_in_ranges_from_the_fermi_level": {"−1.5 to 0 eV": 1.0, "−0.3 to 0 eV": 0.52, "0 to 0.3 eV": 0.32, "0 to 1.5 eV": 0.27}, "shares_at_the_fermi_level_percent": {"Mo 4d": 44, "Te 5p": 37, "Ni 3d": 14, "Te 5s": 2, "the rest": 3}, "states_at_the_fermi_level_per_eV_per_atom_of_its_element": {"Ni 3d": 0.48, "Mo 4d": 0.26, "Te 5s": 0.008, "Te 5p": 0.16}}, "structure": {"cell": {"a": 7.161, "b": 7.171, "c": 7.247, "alpha": 90.98, "beta": 95.12, "gamma": 89.98}, "sites": [["Ni", "1a", 0, 0, 0], ["Mo", "1a", 0.4273, 0.4973, 0.0393], ["Mo", "1a", 0.5906, 0.6224, 0.7451], ["Mo", "1a", 0.636, 0.8321, 0.0735], ["Mo", "1a", 0.7239, 0.3222, 0.9189], ["Mo", "1a", 0.7665, 0.5152, 0.2391], ["Mo", "1a", 0.9298, 0.6439, 0.9527], ["Te", "1a", 0.0774, 0.3253, 0.1291], ["Te", "1a", 0.2816, 0.8263, 0.8748], ["Te", "1a", 0.3817, 0.3061, 0.7107], ["Te", "1a", 0.4484, 0.6976, 0.3649], ["Te", "1a", 0.5653, 0.1919, 0.2339], ["Te", "1a", 0.7606, 0.9643, 0.7418], ["Te", "1a", 0.906, 0.4521, 0.6227], ["Te", "1a", 0.9656, 0.8467, 0.2985]], "relaxed_in": "r²SCAN", "starting_structure": "a calculated one from the Materials Project"}, "ground_state": {"method": "r²SCAN", "program": "our DFT code", "energy_above_hull_meV_per_atom": 0, "magnetic_order": "none"}, "notes_on_the_results": {"notes": ["Within 1.5 eV of the Fermi level the density of states, per eV and atom and averaged over about 0.1 eV, is highest (1.54) at −1.40 eV. It stays above half of that from −2.63 to −0.38 eV, which reaches beyond those 1.5 eV. Unaveraged, it is under 0.002, as in a gap or a very light band, from about +0.88 to +1.23 eV."]}, "run_times": {"this_property": ["Our DFT code, r²SCAN single point with density of states (15 atoms, 5×5×5 k-mesh, 9×9×9 k-mesh for the density of states): 4.0 min on 16 vCPUs (AMD EPYC)."]}}